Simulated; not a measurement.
{"formula": "Mg3SbN", "space_group": "Pm-3m", "property": "phonon spectrum", "method": {"name": "harmonic phonons by finite displacements in r²SCAN", "program": "The DFT code for the forces and phonopy 4.13 for the interpolation, with our own scripts for the force constants and sums", "known_error": "In our tests of r²SCAN on insulators without moments, the highest optical frequency at Γ, without any longitudinal shift, was typically 1.3% from the measured one (91 crystals) and the entropy at 298 K 1.2% (62), with nine in ten within about 6 and 4%, but one soft polar mode was 30% too low."}, "notes": ["The force constants are from frozen waves at 10 distinct wavevectors, on a superlattice that is at least 17 Å across.", "The LO–TO splitting is from Born charges and ε∞ found by perturbation theory with r²SCAN.", "The optical frequencies at Γ are without the shift of the longitudinal modes.", "The sums over the modes are given whether or not the crystal survives to each temperature, and leave out anharmonicity and thermal expansion.", "An instability between the calculated wavevectors could be missed, as could a weak one to a uniform strain.", "The Debye temperature is that of a Debye spectrum with the same mean frequency, and can lie far from the usual one, which rests on the sound waves.", "The dispersion's lines are in the reciprocal axes of the conventional cell, and run from Γ up to the wave that doubles the primitive cell. A point with * is interpolated, which is least sure for the lowest branches, and can make a real mode imaginary. At ζ = 0 the longitudinal modes have their shift for that direction.", "The values leave out spin–orbit coupling.", "The remaining notes are on the crystal's structure and ground state.", "The gap in r²SCAN is typically 20 to 30% too narrow, by our tests.", "With spin–orbit coupling a gap in r²SCAN is usually too narrow, so it needn't be nearer the real one than the gap without."], "structure": {"cell": {"a": 4.344}, "sites": [["Mg", "3c", 0, 0.5, 0.5], ["Sb", "1a", 0, 0, 0], ["N", "1b", 0.5, 0.5, 0.5]], "relaxed_in": "r²SCAN", "starting_structure": "a calculated one from the Materials Project"}, "values": {"has_imaginary_modes": false, "highest_frequency_cm-1": 540, "optical_frequencies_at_gamma_cm-1": [156, 156, 156, 190, 190, 190, 298, 298, 298, 457, 457, 457], "highest_longitudinal_frequency_at_gamma_cm-1": 530, "frequencies_at_zone_boundary_cm-1": {"M": [100, 112, 112, 121, 205, 205, 219, 219, 239, 262, 362, 412, 425, 425, 454], "X": [105, 105, 137, 152, 152, 206, 206, 210, 248, 304, 304, 326, 471, 471, 536], "R": [116, 116, 116, 129, 129, 129, 262, 262, 268, 268, 268, 422, 458, 458, 458]}, "dispersion_cm-1": {"(ζ, 0, 0)": {"ζ = 0": [0, 0, 0, 156, 156, 190, 190, 190, 191, 298, 298, 326, 457, 457, 530], "ζ = 1/8*": [40, 40, 56, 157, 157, 193, 193, 194, 198, 299, 299, 327, 459, 459, 534], "ζ = 1/4": [74, 74, 102, 156, 156, 198, 198, 201, 216, 301, 301, 328, 464, 464, 540], "ζ = 3/8*": [96, 96, 129, 154, 154, 204, 204, 208, 238, 303, 303, 327, 469, 469, 538], "ζ = 1/2": [105, 105, 137, 152, 152, 206, 206, 210, 248, 304, 304, 326, 471, 471, 536]}, "(ζ, ζ, 0)": {"ζ = 0": [0, 0, 0, 156, 156, 190, 190, 190, 191, 298, 298, 326, 457, 457, 530], "ζ = 1/8*": [44, 54, 83, 158, 159, 186, 194, 194, 214, 297, 299, 332, 456, 460, 534], "ζ = 1/4": [81, 89, 125, 163, 165, 183, 198, 205, 270, 280, 292, 354, 442, 463, 512], "ζ = 3/8*": [101, 103, 123, 140, 188, 196, 202, 215, 267, 270, 325, 391, 431, 458, 466], "ζ = 1/2": [100, 112, 112, 121, 205, 205, 219, 219, 239, 262, 362, 412, 425, 425, 454]}, "(ζ, ζ, ζ)": {"ζ = 0": [0, 0, 0, 156, 156, 190, 190, 190, 191, 298, 298, 326, 457, 457, 530], "ζ = 1/8*": [59, 59, 96, 159, 159, 180, 207, 207, 209, 296, 296, 337, 456, 456, 530], "ζ = 1/4": [102, 102, 124, 158, 159, 159, 235, 235, 252, 280, 280, 367, 452, 452, 487], "ζ = 3/8*": [122, 122, 124, 130, 137, 137, 257, 257, 267, 267, 277, 381, 455, 455, 469], "ζ = 1/2": [116, 116, 116, 129, 129, 129, 262, 262, 268, 268, 268, 422, 458, 458, 458]}}, "density_of_states": {"bin_width_cm-1": 40, "percent_of_modes": [0, 2, 13, 15, 12, 9, 12, 9, 3, 4, 2, 15, 2, 1]}, "mean_frequency_cm-1": 257, "mean_frequency_by_element_cm-1": {"Mg": 245, "Sb": 118, "N": 430}, "debye_temperature_of_the_mean_frequency_K": 492, "widest_gap_cm-1": 0, "zero_point_energy_meV_per_atom": 47.7, "vibrational_free_energy_meV_per_atom": {"50 K": 48, "100 K": 46, "200 K": 33, "298 K": 12, "600 K": -93, "1000 K": -290}, "vibrational_entropy_J_per_K_mol_atoms": {"50 K": 1.5, "100 K": 6.4, "200 K": 16.7, "298 K": 24.8, "600 K": 40.9, "1000 K": 53.3}, "isochoric_heat_capacity_J_per_K_mol_atoms": {"50 K": 3.9, "100 K": 10.9, "200 K": 18.6, "298 K": 21.6, "600 K": 24.0, "1000 K": 24.6}, "isochoric_specific_heat_at_298_K_J_per_g_K": 0.516, "mean_on_site_force_constant_N_per_m": {"Mg": 98, "Sb": 108, "N": 159}, "rms_displacement_along_one_axis_at_298_K_Å": {"Mg": 0.092, "Sb": 0.074, "N": 0.074}, "rms_displacement_along_one_axis_at_0_K_Å": {"Mg": 0.057, "Sb": 0.036, "N": 0.056}}, "ground_state": {"method": "r²SCAN", "program": "dft", "energy_above_hull_meV_per_atom": 0, "magnetic_order": "none"}, "notes_on_the_results": {"notes": ["The zone's boundary is listed only where a wave doubles the cell. The softest mode there has 100% of its kinetic energy on Sb. Sb moves furthest.", "The spectrum has no gap wider than 6 cm⁻¹."]}, "run_times": {"this_property": ["r²SCAN single point, 10 runs: from 9 s (5 atoms, 256 k-points) to 33 s (10 atoms, 128 k-points) on 4 vCPUs (AMD EPYC), summing to 3.4 min.", "r²SCAN single point, 16 runs (20 atoms, 64 k-points): 13 to 19 s each on 16 vCPUs (AMD EPYC), summing to 4.1 min.", "r²SCAN DFPT permittivity and Born charges with their ground state (5 atoms, 256 k-points, 864-point k-mesh for the density and further k-points of its own for the field's response): 38 s on 4 vCPUs (AMD EPYC).", "phonopy, phonon spectrum and thermal properties from given force constants (5 atoms): 2 s on 4 vCPUs (AMD EPYC).", "phonopy, phonon density of states from given force constants (5 atoms): 3 s on 4 vCPUs (AMD EPYC).", "phonopy, phonon dispersion from given force constants (5 atoms): 2 s on 4 vCPUs (AMD EPYC).", "Together these used 82 vCPU-minutes."]}}